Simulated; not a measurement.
{"formula": "Zn5SeS4", "space_group": "P3m1", "property": "band gap under pressure", "method": {"name": "r²SCAN, from cells of slightly less and more volume with the shape and atoms relaxed, at 0 K", "program": "dft", "known_error": "In our tests of r²SCAN on nine mostly stiff crystals without moments, the gap's dE/d ln V was on average 1.0 eV from the measured one and its dE/dP 7 meV per GPa, though a soft crystal's error per GPa can be many times that."}, "notes": ["The remaining notes are on the crystal's structure and ground state.", "The gap in r²SCAN is typically 20 to 30% too narrow, by our tests."], "caution": "The crystal's structure or ground state is in some doubt; see the notes after the results.", "structure": {"cell": {"a": 3.845, "c": 31.56}, "sites": [["Zn", "1a", 0, 0, 0], ["Zn", "1a", 0, 0, 0.1965], ["Zn", "1a", 0, 0, 0.3933], ["Zn", "1a", 0, 0, 0.59], ["Zn", "1a", 0, 0, 0.7951], ["Zn", "1b", "1/3", "2/3", 0.0982], ["Zn", "1b", "1/3", "2/3", 0.2949], ["Zn", "1b", "1/3", "2/3", 0.4916], ["Zn", "1b", "1/3", "2/3", 0.688], ["Zn", "1b", "1/3", "2/3", 0.8929], ["Se", "1a", 0, 0, 0.7173], ["Se", "1a", 0, 0, 0.9222], ["S", "1a", 0, 0, 0.1224], ["S", "1a", 0, 0, 0.3191], ["S", "1a", 0, 0, 0.5158], ["S", "1b", "1/3", "2/3", 0.024], ["S", "1b", "1/3", "2/3", 0.2208], ["S", "1b", "1/3", "2/3", 0.4175], ["S", "1b", "1/3", "2/3", 0.6142], ["S", "1b", "1/3", "2/3", 0.8191]], "relaxed_in": "r²SCAN", "starting_structure": "a calculated one from the Alexandria database"}, "values": {"gap_slope_with_pressure_meV_per_GPa": 52.6, "gap_slope_with_log_volume_eV": -3.95, "least_direct_gap_slope_with_log_volume_eV": -3.95, "hydrostatic_bulk_modulus_GPa": 75.1}, "ground_state": {"method": "r²SCAN", "program": "dft", "energy_above_hull_meV_per_atom": 11, "band_gap_eV": 2.17, "magnetic_order": "none"}, "notes_on_the_results": {"notes": ["With 2% less and more volume (steps of 0.02 in ln V), and the shape and atoms relaxed, the pressure changes by +1.57 and −1.44 GPa, which is a bulk modulus of 75.1 GPa. Each 1% of volume changes a by 0.35% and c by 0.31%.", "The r²SCAN gap changes by +79 meV when squeezed and by −79 meV when stretched, so dE/d ln V is −3.95 eV and dE/dP is 52.6 meV per GPa.", "The gap stays direct, so the least direct gap has nearly the same slope.", "The remaining notes are on the crystal's structure and ground state.", "Another structure of this formula, one from the Materials Project in space group I-4m2, lies 5 meV per atom below the crystal."]}, "run_times": {"this_property": ["r²SCAN relaxation in a fixed cell, 5 runs (20 atoms, 144 k-points): from 17 s (1 step) to 40 s (5 steps) on 16 vCPUs (AMD EPYC), summing to 2.3 min.", "r²SCAN single point with band energies, 3 runs (20 atoms, 36 k-points, bands at 19 k-points): 28 to 32 s each on 4 vCPUs (AMD EPYC), summing to 91 s.", "Together these used 43 vCPU-minutes."]}}